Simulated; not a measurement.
{"formula": "Sr3NbO6", "space_group": "P2_1/c", "property": "lattice thermal conductivity", "of": {"temperature_K": 300}, "method": {"name": "harmonic phonons by finite displacements in r²SCAN", "program": "Our DFT code for the forces and phonopy 4.13 for the interpolation, with our own scripts for the force constants and sums", "known_error": "In our tests of r²SCAN, 11 of 136 crystals with a measured structure had an imaginary mode, and in 7 crystals whose lowest mode was at 20i to 73i cm⁻¹, VASP's lay within 9 cm⁻¹ of it."}, "notes": ["The electrons are smeared by 0.15 eV, which weakens any anomaly that comes from the Fermi surface.", "The k-points can move a metal's low modes far: in our tests a denser mesh raised one by half in one metal, and made a large imaginary one real in another.", "The spectrum is that of this magnetic state, and weak moments that the real metal lacks could hide an instability.", "The remaining notes are on the crystal's structure and ground state.", "Without a U, r²SCAN can turn an insulating oxide or halide with moments into a metal.", "r²SCAN can give a metal moments that are too large, or that the real one lacks, and can choose the wrong order."], "caution": "Some of these results are doubtful; see the notes after them.", "values": {"conductivity_W_per_m_K": null}, "structure": {"cell": {"a": 5.885, "b": 6.162, "c": 10.211, "beta": 124.61}, "sites": [["Sr", "2a", 0, 0, 0], ["Sr", "4e", 0.2222, 0.0544, 0.7414], ["Nb", "2d", 0.5, 0, 0.5], ["O", "4e", 0.1797, 0.1767, 0.4521], ["O", "4e", 0.258, 0.7353, 0.4289], ["O", "4e", 0.3923, 0.054, 0.2791]], "relaxed_in": "r²SCAN", "starting_structure": "a calculated one from the Alexandria database"}, "ground_state": {"method": "r²SCAN", "program": "our DFT code", "energy_above_hull_meV_per_atom": 93, "magnetic_order": "ferromagnetic", "kind_of_order_is_decided_in_this_method": false}, "notes_on_the_results": {"notes": ["No conductivity was calculated, since the Boltzmann equation needs every phonon to be real.", "The imaginary modes weren't calculated again with more k-points, although too few can make one where the bands are steep.", "There are imaginary modes at 8 of the 8 wavevectors that were calculated. The lowest calculated mode is 209i cm⁻¹ at Γ. It has 56% of its kinetic energy on Nb and 38% on O. O moves furthest. So in r²SCAN the crystal would distort at 0 K, but that functional can invent such a mode in a magnetic metal. In our test it gave a stable ferromagnet (hcp Co) a mode of about 250i cm⁻¹ in two codes, where PBEsol has a real one at 266 cm⁻¹.", "The remaining notes are on the crystal's structure and ground state.", "The magnetic order is undecided, since the lowest states are too close to rank with confidence."]}, "run_times": {"this_property": ["Our DFT code, r²SCAN single point, 146 runs (spin-polarised): from 44 s (20 atoms, 192 k-points) to 3.8 min (40 atoms, 96 k-points) on 16 vCPUs (AMD EPYC), summing to 4.8 h.", "phonopy, phonon spectrum and thermal properties from given force constants (20 atoms): 3 s on 4 vCPUs (AMD EPYC).", "phonopy, phonon density of states from given force constants (20 atoms): 3 s on 4 vCPUs (AMD EPYC).", "Together these used 76 vCPU-hours."]}}